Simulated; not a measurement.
{"reaction": "[TiO(H₂O)₅]²⁺ + C₂H₅NO₂ ⇌ [Ti(C₂H₄NO₂)(OH)(H₂O)₃]²⁺ + 2 H₂O", "what": "Exchange of hydroxide, oxide or water for C₂H₅NO₂, to give Ti(IV) with 1 × acetohydroxamate, at a net charge of +2", "ligand": {"name": "acetohydroxamate", "as_a_neutral_molecule": "C₂H₅NO₂", "SMILES_without_its_movable_protons,_and_with_its_donors_numbered": "CC(=[O:1])[N-:3][O-:2]"}, "about": "An equilibrium in water at 25 °C and infinite dilution, of the sort that decides what wet etches, cleans and polishes dissolve and keep in solution. A complex here has one central atom, and is given in its lowest form found, with whatever number of bound waters that has. Ions and ligands are crossed to fill series, so many of these species would really precipitate, polymerise or react further, or form too slowly to be seen, and none of that is considered.", "series": ["Exchange of hydroxide, oxide or water for C₂H₅NO₂, to give M(IV) with 1 × acetohydroxamate, at a net charge of +2", "Exchange of hydroxide, oxide or water for L, with a charge of 0, to give Ti(IV) with 1 × L, at a net charge of +2", "Exchange of hydroxide, oxide or water for C₂H₅NO₂, to give Ti(IV) with n × acetohydroxamate, at a net charge of +2", "Exchange of hydroxide, oxide or water for C₂H₅NO₂, to give Ti(IV) with 1 × acetohydroxamate, at a net charge of q"], "method": {"solvent": "There are two models of the water, both inside a continuum. The fuller one gives each solute 12 explicit outer waters, beyond any that are bound to its centre. The other has no outer waters. The continuum has no hydrogen bonds, and hydrates small or highly charged ions too weakly, so without outer waters a reaction that neutralises charge is often too favourable by many powers of ten.", "structures": "The learned potential OrbMol-v2, with a cheap continuum and corrections from DFT, searched the number of bound waters, the donors, the protons' places, the shape and the conformation. The lowest forms were then relaxed in B3LYP-D4 by PySCF, in C-PCM water with SMD's radii, with def2-SVP on H to F, def2-TZVP on heavier atoms (less the main groups' f functions), and diffuse functions on N, chalcogens and halogens. They were ranked by their free energy in ωB97M-V, the main method, less 8 kJ/mol for each bound water, which is our estimate of its gain from outer waters. The lowest was given outer waters, as were any close second and any likely form with one or two more bound waters, which may last only among outer ones. The lowest of those was then taken, by that method and the potential's vibrations, or by DFT's own where those were in doubt. It's used in every method. The model with no outer waters uses the form from which that cluster was begun, which needn't be its own lowest. Except under its clusters, a species is described below as it is with no outer waters.", "outer_waters": "The learned potential searched about 250 arrangements of the outer waters on that form, and B3LYP-D4 relaxed the whole of the likeliest cluster in which the solute keeps its protons and ligands. Its vibrations are from one-sided differences of DFT's forces, less the potential's estimate of their anharmonic error. A solute X has the chemical potential of X(H₂O)₁₂, less that of (H₂O)₁₂ at a twelfth of the liquid's concentration. One minimum so stands for the liquid's many arrangements. Bound waters may come off as it relaxes, which leaves more than 12 outer ones, and those further ones are subtracted at water's own chemical potential. The solute's conformation isn't searched again among the waters, so it may keep an inner hydrogen bond that they would really open. A free ligand, or an ion with only water's ligands, usually has the mean of two or three independent searches. Any CCSD(T) value with outer waters is ωB97M-V's, plus what CCSD(T) changes in the reaction without them, in which each proton is for this counted as H₃O⁺ less H₂O. There is none if a species has another form among the waters.", "free_energies": "All methods share the terms for nuclear motion: a rigid rotor with B3LYP-D4's unscaled harmonic vibrations, from differences of its forces, with Grimme's free-rotor entropy for modes under about 100 cm⁻¹. Small imaginary wavenumbers, which waters' nearly free turns often give, count as real. The terms include the spin's multiplicity and the symmetry number, which for a complex and its clusters is that of its donors on the nearest ideal polyhedron, halved if it's chiral and its ligand isn't. A linear complex has the whole molecule's, if that is larger. Other forms, conformers and orbital degeneracy aren't counted. Solutes are at 1 mol/L, and water is the pure liquid.", "stand_ins": "So it searched again, with a closed-shell element standing in for the centre, for the outer waters of [TiO(H₂O)₅]²⁺, and for the outer waters of [Ti(C₂H₄NO₂)(OH)(H₂O)₃]²⁺. DFT relaxed both results with the real element, and the second was taken if it was clearly lower or a new form.", "energies": "Final energies are single points by PySCF, in the def2-TZVPD basis with density fitting, in SMD's continuum of water at 25 °C, with SMD18's radii for Br and I and at least 2 Å for each metal. Elements past Kr have def2's scalar-relativistic core potentials, and there is no other relativity, no spin–orbit coupling and no counterpoise correction. The second continuum is C-PCM, with 1.2 times the van der Waals radii (1.32 Å for H, and at least 2.4 Å for metals) and no surface tensions. The values in a vacuum are on the same structures. There most ions with two or more negative charges don't bind their last electrons, which only the basis holds in. CCSD(T) is a composite estimate of its basis limit in a vacuum, with ωB97M-V's solvation energy added: Hartree–Fock in quadruple zeta, MP2's correlation extrapolated from triple and quadruple zeta (both by PySCF), and Psi4's DLPNO-CCSD(T) less its local MP2 in triple zeta, with its normal cut-offs, but for a tight one on pairs and looser ones on triples. The bases are jun-cc-pV(n+d)Z for H, B to F and Al to Cl, cc-pwCVnZ for the d block, and aug-cc-pwCVnZ less its highest diffuse shell for the heavier p block, with core potentials from Cu on. The d block's outer cores and the heavier p block's d shells are correlated, and other cores are frozen. On 14 small reactions of ours, the local approximation was 0.014 eV (0.6% of their mean size) from canonical CCSD(T) on average, and at most 0.04 eV (3%), and bound every complex a little too weakly. The local approximation can err more for a metal's oxo ions than for other species. On seven such reactions it was within 0.04 eV of canonical CCSD(T) for four, and off by 1.0, 2.2 and 2.3 powers of ten for the rest, the last being for HMnO₄'s pKa with no outer waters, which it puts at −2.0 against the canonical −4.3 (about 50% off).", "water": "With outer waters, a water molecule's chemical potential is the step from (H₂O)₁₂ to (H₂O)₁₃, by the means of about 16 searches of each. Without them, it's that of one molecule in the continuum, at 55.34 mol/L.", "properties": "Charges, spins and Wiberg's bond orders are of ωB97M-V's orbitals in SMD, in intrinsic atomic orbitals that are built on the free atoms' Hartree–Fock orbitals. The frontier levels are that calculation's too, where the lowest empty one is often a diffuse state, and the dipole is about the centre of mass.", "tests": "Of 464 species that were searched again with twice the starts, 13 came out over 14 kJ/mol lower with outer waters, which is 2.5 powers of ten in a constant, and 13 as much higher. The largest fall was 25 kJ/mol. Of 925 searches of outer waters on ions that had several, 1 ended over 25 kJ/mol above their middle one, or the lower of two. Such a stray is left out, but wouldn't be noticed in a complex with a ligand, which nearly always has only one. In 189 reactions with no outer waters, ωB97M-V/def2-QZVPPD was 2.9 kJ/mol from the main method on average (4.2% of their free energies' mean size). In 189 reactions with no outer waters, ωB97M-V by Psi4 was 0.9 kJ/mol from the main method on average (1.3% of their free energies' mean size).", "runs": "The runs below include those on rival forms, whose warnings needn't apply to the forms that are used."}, "results": [{"model": "with 12 outer waters", "equation": "[TiO(H₂O)₅]²⁺ + C₂H₅NO₂ ⇌ [Ti(C₂H₄NO₂)(OH)(H₂O)₃]²⁺ + 2 H₂O", "known_error": "We found too few measured constants of this sort to check it. As a rough guide, this is the check of our binding constants. Against 553 binding constants that were measured, or follow from measured constants, ωB97M-V's values with 12 outer waters were 2.5 powers of ten off on average (50% of their mean size), with a mean error of +1.8.", "scatter": "Independent searches of one solute's outer waters scatter by about 6 kJ/mol, which here is a standard deviation of about 1.4 in the value.", "log₁₀ K of exchange": {"ωB97M-V": 5.5, "PBE0-D3(BJ)": 6.6, "r²SCAN-D4": 8.3}}, {"model": "with no outer waters", "equation": "[TiO(H₂O)₅]²⁺ + C₂H₅NO₂ ⇌ [Ti(C₂H₄NO₂)(OH)(H₂O)₃]²⁺ + 2 H₂O", "known_error": "We found too few measured constants of this sort to check it. As a rough guide, this is the check of our binding constants. Against 553 binding constants that were measured, or follow from measured constants, ωB97M-V's values with no outer waters were 9.3 powers of ten off on average (185% of their mean size), with a mean error of +9.3.", "log₁₀ K of exchange": {"ωB97M-V": 3.7, "PBE0-D3(BJ)": 5.5, "r²SCAN-D4": 7.1, "LC-ωPBE-D3(BJ)": 3.3}, "in_another_continuum": {"ωB97M-V in C-PCM": 4.8}}], "free_energy's_parts_kJ_per_mol": {"ωB97M-V energy in a vacuum": -99.1, "ωB97M-V SMD solvation": 83.0, "B3LYP-D4 nuclear motion, with spin and symmetry": -4.8, "total with no outer waters": -20.9, "ωB97M-V change to the model with outer waters": -10.6, "total with 12 outer waters": -31.5}, "species": [{"species": "[TiO(H₂O)₅]²⁺", "spin": "singlet", "coordination_number": 6, "shape": "octahedral", "opposite_each_other": ["H₂O and H₂O", "H₂O and H₂O", "H₂O and O"], "bonds_to_the_centre": [{"donor": "O", "B3LYP-D4_lengths_Å": [1.616], "ωB97M-V_bond_orders": [2.12]}, {"donor": "H₂O", "B3LYP-D4_lengths_Å": [2.069, 2.074, 2.078, 2.078, 2.309], "ωB97M-V_bond_orders": [0.4, 0.4, 0.39, 0.39, 0.18]}], "ωB97M-V_charges_e": {"Ti": 1.46, "H₂O, on average": 0.22, "O": -0.54}, "most_positive_proton": {"on": "O", "ωB97M-V_charge_e": 0.457, "B3LYP-D4_bond_length_Å": 0.972}, "ωB97M-V_levels_eV": {"highest filled": -12.238, "lowest empty": -0.121}, "ωB97M-V_dipole_D": 10.23, "ωB97M-V_SMD_solvation_energy_kJ_per_mol": -983.9, "CCSD_T1_diagnostic": 0.0226, "B3LYP-D4_zero_point_energy_kJ_per_mol": 331.2, "symmetry_number": 4, "searched": {"relaxations by the learned potential": 264, "constitutions ranked by DFT": 16, "forms that DFT began to relax": 6}, "other_forms": [{"form": "[Ti(OH)₂(H₂O)₄]²⁺", "spin": "singlet", "shape": "octahedral", "donors": {"H₂O": 4, "OH": 2}, "free_energy_above_it_with_no_outer_waters_kJ_per_mol": {"ωB97M-V": 10.5, "PBE0-D3(BJ)": 5.5, "r²SCAN-D4": -2.2, "LC-ωPBE-D3(BJ)": 15.5}}, {"form": "[TiO(H₂O)₆]²⁺", "spin": "singlet", "shape": "pentagonal bipyramidal", "donors": {"O": 1, "H₂O": 6}, "free_energy_above_it_with_no_outer_waters_kJ_per_mol": {"ωB97M-V": 32.3, "PBE0-D3(BJ)": 35.7, "r²SCAN-D4": 27.1, "LC-ωPBE-D3(BJ)": 39.4}}], "forms_compared_with_outer_waters": {"about": "Each is from its own search, and as DFT left it. Their free energies are by ωB97M-V and the learned potential's vibrations, and are unsure by about 10 kJ/mol. ", "forms": [{"form": "[TiO(H₂O)₅]²⁺", "spin": "singlet", "shape": "octahedral", "donors": {"H₂O": 5, "O": 1}, "free_energy_kJ_per_mol": 0}, {"form": "[Ti(OH)₂(H₂O)₄]²⁺", "spin": "singlet", "shape": "octahedral", "donors": {"H₂O": 4, "OH": 2}, "free_energy_kJ_per_mol": 2}, {"form": "[TiO(H₂O)₆]²⁺", "spin": "singlet", "shape": "pentagonal bipyramidal", "donors": {"H₂O": 6, "O": 1}, "free_energy_kJ_per_mol": 41}]}, "its_clusters_with_outer_waters": [{"hydrogen_bonds_given_to_the_outer_waters": 9, "hydrogen_bonds_taken_from_them": 2, "ωB97M-V_charge_on_them_e": 0.73, "B3LYP-D4_bonds_to_the_centre_Å": {"O": [1.625], "H₂O": [2.032, 2.038, 2.077, 2.08, 2.508]}, "ωB97M-V_chemical_potential_less_that_with_no_outer_waters_kJ_per_mol": -43.9}, {"hydrogen_bonds_given_to_the_outer_waters": 10, "hydrogen_bonds_taken_from_them": 2, "ωB97M-V_charge_on_them_e": 0.79, "B3LYP-D4_bonds_to_the_centre_Å": {"O": [1.629], "H₂O": [2.034, 2.04, 2.065, 2.065, 2.54]}, "ωB97M-V_chemical_potential_less_that_with_no_outer_waters_kJ_per_mol": -38.7}]}, {"species": "C₂H₅NO₂", "spin": "singlet", "the_ligands'_movable_protons_are_on": {"amide N": 1, "O on N": 1}, "most_positive_proton": {"on": "O", "ωB97M-V_charge_e": 0.414, "B3LYP-D4_bond_length_Å": 0.982}, "ωB97M-V_most_negative_donor's_charge_e": -0.68, "ωB97M-V_levels_eV": {"highest filled": -9.437, "lowest empty": 1.103}, "ωB97M-V_dipole_D": 4.94, "ωB97M-V_SMD_solvation_energy_kJ_per_mol": -39.8, "CCSD_T1_diagnostic": 0.0153, "B3LYP-D4_zero_point_energy_kJ_per_mol": 201.1, "symmetry_number": 1, "searched": {"relaxations by the learned potential": 132, "constitutions ranked by DFT": 3, "forms that DFT began to relax": 4}, "its_clusters_with_outer_waters": [{"hydrogen_bonds_given_to_the_outer_waters": 2, "hydrogen_bonds_taken_from_them": 3, "ωB97M-V_charge_on_them_e": -0.04, "ωB97M-V_chemical_potential_less_that_with_no_outer_waters_kJ_per_mol": 6.0}, {"hydrogen_bonds_given_to_the_outer_waters": 2, "hydrogen_bonds_taken_from_them": 3, "ωB97M-V_charge_on_them_e": 0.0, "ωB97M-V_chemical_potential_less_that_with_no_outer_waters_kJ_per_mol": 9.5}, {"hydrogen_bonds_given_to_the_outer_waters": 2, "hydrogen_bonds_taken_from_them": 3, "ωB97M-V_charge_on_them_e": -0.02, "ωB97M-V_chemical_potential_less_that_with_no_outer_waters_kJ_per_mol": 3.8}]}, {"species": "[Ti(C₂H₄NO₂)(OH)(H₂O)₃]²⁺", "spin": "singlet", "coordination_number": 6, "shape": "distorted octahedral", "opposite_each_other": ["H₂O and H₂O", "H₂O and O on N of C₂H₄NO₂", "OH and carbonyl O of C₂H₄NO₂"], "bonds_to_the_centre": [{"donor": "O on N of C₂H₄NO₂", "B3LYP-D4_lengths_Å": [1.914], "ωB97M-V_bond_orders": [0.83]}, {"donor": "carbonyl O of C₂H₄NO₂", "B3LYP-D4_lengths_Å": [2.036], "ωB97M-V_bond_orders": [0.48]}, {"donor": "OH", "B3LYP-D4_lengths_Å": [1.753], "ωB97M-V_bond_orders": [1.28]}, {"donor": "H₂O", "B3LYP-D4_lengths_Å": [2.057, 2.057, 2.086], "ωB97M-V_bond_orders": [0.42, 0.42, 0.38]}], "ωB97M-V_charges_e": {"Ti": 1.52, "C₂H₄NO₂": -0.1, "H₂O, on average": 0.25, "OH": -0.17}, "the_ligands'_movable_protons_are_on": {"amide N": 1}, "most_positive_proton": {"on": "O", "ωB97M-V_charge_e": 0.459, "B3LYP-D4_bond_length_Å": 0.974}, "ωB97M-V_levels_eV": {"highest filled": -10.179, "lowest empty": -0.788}, "ωB97M-V_dipole_D": 6.65, "ωB97M-V_SMD_solvation_energy_kJ_per_mol": -879.1, "CCSD_T1_diagnostic": 0.026, "B3LYP-D4_zero_point_energy_kJ_per_mol": 410.9, "symmetry_number": 1, "searched": {"relaxations by the learned potential": 176, "constitutions ranked by DFT": 32, "forms that DFT began to relax": 9}, "other_forms": [{"form": "[Ti(C₂H₄NO₂)(OH)(H₂O)₄]²⁺", "spin": "singlet", "shape": "pentagonal bipyramidal", "donors": {"carbonyl O of C₂H₄NO₂": 1, "O on N of C₂H₄NO₂": 1, "H₂O": 4, "OH": 1}, "the_ligands'_movable_protons_are_on": {"amide N": 1}, "free_energy_above_it_with_no_outer_waters_kJ_per_mol": {"ωB97M-V": 6.7, "PBE0-D3(BJ)": 11.7, "r²SCAN-D4": 4.3, "LC-ωPBE-D3(BJ)": 13.3}}], "B3LYP-D4_harmonic_wavenumbers_cm⁻¹": "70 80 91 124 133 162 172 175 184 204 214 235 242 253 318 336 344 354 361 386 391 416 457 468 497 525 582 636 650 676 682 692 789 1002 1038 1039 1148 1322 1362 1409 1423 1528 1566 1574 1594 1600 3051 3137 3173 3548 3709 3711 3719 3779 3788 3788 3794", "B3LYP-D4_atoms_Å": "Ti 0.000 0.000 0.000; C 3.704 -2.138 0.313; C 2.460 -1.429 -0.076; O 1.648 -0.917 0.768; N 2.102 -1.279 -1.337; O 0.947 -0.615 -1.544; H 4.336 -1.448 0.893; H 3.437 -2.984 0.965; H 4.252 -2.500 -0.566; O -0.607 0.432 1.949; O -1.000 -1.762 0.351; O 1.027 1.771 0.193; O -1.259 0.675 -1.015; H 2.607 -1.611 -2.162; H -0.127 1.083 2.491; H -0.907 -0.276 2.545; H -1.967 -1.764 0.467; H -0.628 -2.425 0.960; H 0.544 2.614 0.260; H 1.800 1.826 0.783; H -1.611 0.836 -1.906", "forms_compared_with_outer_waters": {"about": "Each is from its own search, and as DFT left it. Their free energies are by ωB97M-V and the learned potential's vibrations, and are unsure by about 10 kJ/mol. ", "forms": [{"form": "[Ti(C₂H₄NO₂)(OH)(H₂O)₃]²⁺", "spin": "singlet", "shape": "octahedral", "donors": {"carbonyl O of C₂H₄NO₂": 1, "O on N of C₂H₄NO₂": 1, "H₂O": 3, "OH": 1}, "the_ligands'_movable_protons_are_on": {"amide N": 1}, "free_energy_kJ_per_mol": 0}, {"form": "[Ti(C₂H₄NO₂)(OH)(H₂O)₄]²⁺", "spin": "singlet", "shape": "pentagonal bipyramidal", "donors": {"carbonyl O of C₂H₄NO₂": 1, "O on N of C₂H₄NO₂": 1, "H₂O": 4, "OH": 1}, "the_ligands'_movable_protons_are_on": {"amide N": 1}, "free_energy_kJ_per_mol": 26}]}, "its_clusters_with_outer_waters": [{"hydrogen_bonds_given_to_the_outer_waters": 8, "hydrogen_bonds_taken_from_them": 1, "ωB97M-V_charge_on_them_e": 0.75, "B3LYP-D4_bonds_to_the_centre_Å": {"O on N of C₂H₄NO₂": [1.912], "carbonyl O of C₂H₄NO₂": [2.111], "OH": [1.74], "H₂O": [2.033, 2.055, 2.073]}, "ωB97M-V_chemical_potential_less_that_with_no_outer_waters_kJ_per_mol": -63.6}], "the_first_cluster's_B3LYP-D4_atoms_Å": "Ti 0.000 0.000 0.000; C 3.010 -3.086 -0.345; C 1.985 -2.014 -0.481; O 1.431 -1.460 0.524; N 1.606 -1.591 -1.673; O 0.672 -0.607 -1.684; H 3.854 -2.696 0.243; H 2.570 -3.928 0.212; H 3.368 -3.434 -1.322; O -0.358 0.261 2.025; O -1.323 -1.533 0.180; O 1.565 1.290 0.336; O -1.063 1.248 -0.584; H 1.949 -1.924 -2.600; H -0.234 1.204 2.391; H 0.119 -0.352 2.655; H -2.288 -1.297 0.121; H -1.189 -2.131 0.993; H 1.319 2.259 0.440; H 2.154 1.033 1.094; H -1.465 2.170 -0.465; O -2.896 3.018 2.433; H -3.586 3.497 2.915; H -3.132 2.056 2.484; O -1.935 3.611 -0.030; H -2.399 3.487 0.839; H -2.551 4.076 -0.616; O -0.927 -2.987 2.305; H -1.699 -2.762 2.884; H -0.159 -2.567 2.738; O -3.150 -2.219 3.717; H -3.052 -2.148 4.679; H -3.219 -1.290 3.394; O -3.909 -0.797 0.046; H -4.569 -1.508 0.023; H -4.119 -0.223 -0.707; O -0.187 2.663 2.986; H -1.136 2.915 2.923; H 0.250 3.180 2.272; O 3.055 0.413 2.440; H 3.333 1.110 3.057; H 3.883 0.003 2.142; O 2.317 5.960 0.050; H 2.639 6.429 0.836; H 3.120 5.739 -0.448; O 0.782 3.778 0.658; H -0.110 3.921 0.278; H 1.335 4.566 0.434; O -3.126 0.288 2.491; H -2.159 0.212 2.331; H -3.525 -0.017 1.647; O 1.127 -1.307 3.562; H 1.052 -1.165 4.518; H 1.932 -0.814 3.280; O 2.501 -2.463 -4.167; H 2.857 -1.745 -4.714; H 1.792 -2.850 -4.706"}], "run_times": ["a search by a learned potential (OrbMol-v2, with a cheap continuum), with single points by B3LYP-D4 in C-PCM water in PySCF, 3 runs (3 to 20 atoms): 18 to 161 s each on 8 vCPUs (AMD EPYC, Intel Xeon).", "relaxation of the likeliest forms by B3LYP-D4 in C-PCM water, in PySCF, 3 runs (17 to 27 atoms): 244 to 1,032 s each on 8 vCPUs (AMD EPYC).", "a search by a learned potential (OrbMol-v2, with a cheap continuum), with single points and forces by B3LYP-D4 in C-PCM water in PySCF, 2 runs (20 to 27 atoms): 174 to 878 s each on 8 vCPUs (AMD EPYC, Intel Xeon).", "relaxation of the likeliest forms by B3LYP-D4 in C-PCM water, in PySCF, 2 runs (3 to 10 atoms): 17 to 96 s each on 4 vCPUs (AMD EPYC).", "vibrations by B3LYP-D4 in C-PCM water, in PySCF, 2 runs (3 to 10 atoms): 5 to 99 s each on 4 vCPUs (AMD EPYC).", "def2-TZVPD single points in PySCF, in four functionals in SMD water, and in ωB97M-V also in C-PCM and a vacuum, 13 runs (3 to 24 atoms): 11 to 1,301 s each on 4 vCPUs (AMD EPYC, Intel Xeon).", "vibrations by B3LYP-D4 in C-PCM water, in PySCF, 6 runs (17 to 24 atoms): 204 to 633 s each on 16 vCPUs (AMD EPYC).", "a search for forms with more bound waters by a learned potential (OrbMol-v2, with a cheap continuum), with single points by B3LYP-D4 in C-PCM water in PySCF (20 atoms): 55 s on 8 vCPUs (AMD EPYC).", "a search of outer waters by a learned potential (OrbMol-v2, with a cheap continuum), 11 runs (46 to 60 atoms): 609 to 1,646 s each on 32 vCPUs (AMD EPYC, Intel Xeon).", "relaxation with outer waters by B3LYP-D4 in C-PCM water, in PySCF, 19 runs (46 to 60 atoms): 311 to 1,778 s each on 16 vCPUs (AMD EPYC, Intel Xeon).", "a search of outer waters by a learned potential (OrbMol-v2, with a cheap continuum), with a closed-shell stand-in for the centre, 8 runs (53 to 60 atoms): 906 to 2,131 s each on 32 vCPUs (AMD EPYC, Intel Xeon).", "def2-TZVPD single points in PySCF, in three functionals in SMD water, 9 runs (46 to 56 atoms): 587 to 1,744 s each on 16 vCPUs (AMD EPYC, Intel Xeon).", "vibrations with outer waters by B3LYP-D4 in C-PCM water, in PySCF, 10 runs (46 to 57 atoms): 1,441 to 2,069 s each on 32 vCPUs (AMD EPYC, Intel Xeon).", "def2-TZVPD single points in PySCF, in three functionals in SMD water, 2 runs (57 to 60 atoms): 1,391 to 1,494 s each on 32 vCPUs (AMD EPYC)."]}